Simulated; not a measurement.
{"formula": "FeP4", "space_group": "C222_1", "property": "dielectric response", "method": {"name": "r²SCAN perturbation theory, at 0 K", "program": "dft"}, "notes": ["In our tests on crystals that have gaps under 1.5 eV and no Pb or Bi, the electronic permittivity was up to 40% off.", "The indices and the reflectance, at normal incidence, hold well below the gap and above the vibrations, and the polarisability is by Clausius and Mossotti's relation. A single permittivity is a mean over directions, and the single index and the reflectance follow from the mean electronic permittivity. The principal indices are listed lowest first, and the birefringence is their spread.", "Tensors have x along a and y in the plane of a and b, and a Born tensor is that of the atom at its site's listed position, with a row for each direction of the field. An element's sites are numbered in the structure's order.", "The listed frequencies are harmonic, at Γ and transverse, with each degenerate set given once. Stability away from Γ wasn't calculated.", "The static permittivity is for a cell that keeps its shape, so it leaves out any part from a piezoelectric strain.", "The remaining notes are on the crystal's structure and ground state.", "A real form can lie above another if it is made at high pressure or temperature. DFT can also misrank two forms, as r²SCAN puts rutile above anatase, and hcp Co above bcc.", "r²SCAN puts the magnetic metals Cr, Fe and Co too low in energy beside many of their compounds, so one that has been made can seem unstable, most of all where that element is among its competing phases.", "The gap in r²SCAN is typically 20 to 30% too narrow, by our tests."], "caution": "Some of these results are doubtful; see the notes after them.", "values": {"static_permittivity": 22.7, "electronic_permittivity": 17.3, "ionic_permittivity": 5.41, "refractive_index": 4.15, "principal_refractive_indices": [4.027, 4.195, 4.235], "birefringence": 0.208, "reflectance_below_the_gap": 0.374, "electronic_polarisability_Å3_per_formula_unit": 14.2, "static_permittivity_tensor": [[21.2, 0, 0], [0, 21.8, 0], [0, 0, 25.1]], "electronic_permittivity_tensor": [[17.9, 0, 0], [0, 16.2, 0], [0, 0, 17.6]], "born_charges_e": [{"site": "Fe", "mean": -5.83, "tensor": [[-4.77, 0, 0.71], [0, -6.46, 0], [0.26, 0, -6.27]]}, {"site": "P1", "mean": 1.73, "tensor": [[1.29, 0.24, -0.17], [0.62, 2.1, -0.22], [0, -0.51, 1.8]]}, {"site": "P2", "mean": 1.19, "tensor": [[1.1, -0.11, 0.25], [-0.71, 1.13, -0.17], [0.03, -0.58, 1.33]]}], "infrared_active_frequencies_cm-1": [176, 239, 258, 282, 287, 287, 296, 300, 326, 328, 362, 364, 375, 383, 405, 410, 414, 446, 484, 523], "permittivity_that_each_adds": [0.17, 0.02, 0.52, 0.04, 0.0, 0.25, 0.02, 0.51, 0.22, 0.02, 0.91, 0.98, 0.64, 0.3, 0.18, 0.45, 0.02, 0.06, 0.05, 0.04], "other_optical_frequencies_cm-1": [190, 288, 349, 405, 455, 476, 513], "highest_polar_longitudinal_frequency_cm-1": 527}, "structure": {"cell": {"a": 4.989, "b": 10.205, "c": 5.53}, "sites": [["Fe", "4b", 0, 0.1736, 0.25], ["P", "8c", 0.1802, 0.1823, 0.6339], ["P", "8c", 0.2116, 0.4812, 0.6976]], "relaxed_in": "r²SCAN", "starting_structure": "a measured one from the Crystallography Open Database"}, "ground_state": {"method": "r²SCAN", "program": "dft", "energy_above_hull_meV_per_atom": 27, "magnetic_order": "none"}, "notes_on_the_results": {"notes": ["The k-mesh may be coarse for the vibrations. It wasn't refined further, since a small error in their forces would change the static permittivity by under 4%.", "The least direct gap is only 1.35 eV in r²SCAN, whose gaps are usually too narrow, so the electronic permittivity and the figures that grow with it may be too large. In our tests r²SCAN's ε∞ was 7% above measurement in GaAs, but 29% in Cu₂O, whose band edge has d states.", "Of the 5.41 that the ions add to the mean permittivity, 0.98 comes from the vibration at 364 cm⁻¹ (kinetic energy 66% P and 34% Fe), 0.91 from that at 362 cm⁻¹ (57% Fe and 43% P) and 0.64 from that at 375 cm⁻¹ (63% P and 37% Fe). The lowest vibration that adds 0.1 or more is at 176 cm⁻¹ (69% P and 31% Fe), and adds 0.17. The polar vibrations' mean frequency, weighted by what each adds and taken over inverse squares, is 326 cm⁻¹.", "The lowest optical vibration's kinetic energy is 69% P and 31% Fe, and the highest one's 99% P.", "The remaining notes are on the crystal's structure and ground state.", "The crystal lies 27 meV per atom above another structure of this formula, a measured one (COD 1539808) in space group C2/c."], "on_the_method": {"known_error": "In our tests against measurements, in r²SCAN, electronic permittivities over 5, in transition metals' compounds, were typically 16% too high (12 crystals), and static ones from 20 to 40 were 16% off (20, mostly measured at room temperature)."}}, "run_times": {"this_property": ["r²SCAN DFPT Γ-point phonons, permittivity and Born charges with their ground state (10 atoms, 160 k-points, further k-points of its own for the field's response): 45 s on 16 vCPUs (AMD EPYC)."]}}